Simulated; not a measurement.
{"formula": "ThSc3Ru4", "space_group": "R-3m", "property": "Bader charges", "method": {"name": "r²SCAN, with Bader's analysis of the density", "program": "our DFT code", "known_error": "In our tests on over 100 crystals, our DFT code's and VASP's mean charges of an element differed by 0.01 e in the median, and by about 0.3 e at most, in perchlorates, where our DFT code's match a calculation with all the electrons."}, "notes": ["Sites are numbered by element in the order of the structure's list, and are given only where an element's atoms differ by 0.05 e or more.", "A Bader charge is not an oxidation state: in a salt it's usually smaller, and in an alloy it also counts how the atoms share the space.", "Our own script averages the atoms' charges, and gives any maximum of the density on a bond between two like atoms of a non-metal or metalloid to those atoms.", "Electrons between the atoms, as in an electride, count as an atom's unless the density has a maximum there.", "The values leave out spin–orbit coupling."], "values": {"mean_charges_e": {"Th": 1.18, "Sc": 1.52, "Ru": -1.44}, "charges_of_unlike_sites_e": {"Ru1": -1.51, "Ru2": -1.36}, "mean_basin_volumes_Å3": {"Th": 20.0, "Sc": 10.2, "Ru": 22.5}}, "structure": {"cell": {"a": 4.633, "c": 22.715}, "sites": [["Th", "3a", 0, 0, 0], ["Sc", "3b", 0, 0, 0.5], ["Sc", "6c", 0, 0, 0.243], ["Ru", "6c", 0, 0, 0.125], ["Ru", "6c", 0, 0, 0.3758]], "relaxed_in": "r²SCAN", "starting_structure": "a calculated one from the Alexandria database"}, "ground_state": {"method": "r²SCAN", "program": "our DFT code", "energy_above_hull_meV_per_atom": 0, "magnetic_order": "none"}, "run_times": {"this_property": ["Our DFT code, r²SCAN single point with Bader charges (8 atoms, 784 k-points): 40 s on 4 vCPUs (Intel Xeon)."]}}